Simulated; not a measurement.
{"formula": "SrMnP2O7", "space_group": "P2_1/c", "property": "relaxed structure and formation energy", "method": {"name": "r²SCAN+U (U = 1.7 eV on Mn)", "program": "dft", "known_error": "On oxides and halides with a U in our tests, it missed measured formation enthalpies by 0.03 eV per atom and volumes by 1% on average. Its competing phases and elements may have used any of our builds. Put on one zero, their energies agreed within 0.13 meV per atom in nine of ten, but about one magnetic run in fifty ended in another state."}, "notes": ["The hull is built from a list of measured and predicted phases of these elements, in the same method. Most of those were relaxed by a learned potential and then loosely by DFT, which in a few left the potential's cell as it was.", "The energies of the metals with a U, and of O₂, F₂ and Cl₂, each have a shift that is fitted to measured formation enthalpies.", "A label such as P1 counts that element's sites, in the structure's order.", "The formation energy is relative to fcc Sr (ferromagnetic in r²SCAN, unlike the real metal; the moments lower that metal by about 8 meV per Sr atom), Mn's fitted energy, black P (measured enthalpies usually start from red P or else from white P, which lies higher) and O₂'s fitted energy.", "Our list of phases has no other structure of this formula, so none was compared.", "The relaxed crystal is itself among the listed phases, one from the Materials Project.", "Its gap is called direct or indirect in the zone of the magnetic cell, which is twice as large as the crystal's primitive cell and folds its bands.", "In our tests on oxides of divalent Mn or Ni, the gap in r²SCAN with a U was mostly too narrow, by up to 1.8 eV.", "r²SCAN+U can choose the wrong magnetic order, or give one to a crystal that really has none."], "values": {"formation_energy_eV_per_atom": -2.8, "energy_above_hull_meV_per_atom": 0, "band_gap_eV": 4.39, "gap_is_direct": true, "least_direct_gap_eV": 4.39, "density_g_per_cm3": 3.62, "volume_Å3_per_atom": 13.18, "magnetic_order": "antiferromagnetic", "kind_of_order_is_decided_in_this_method": true, "net_moment_μB_per_formula_unit": 0.0, "dimensions_of_bonding": 3, "is_polar": false, "nearest_neighbours_Å": {"P–O": 1.51, "Mn–O": 2.07, "Sr–O": 2.56}, "neighbours": {"Sr": "8 O at 2.56 to 2.79 Å", "Mn": "5 O at 2.07 to 2.22 Å [distorted MnO₅ square pyramid]", "P1 and P2": "4 O at 1.51 to 1.61 Å", "O1, O2, O6 and O7": "1 P at 1.51 to 1.53 Å, 1 Mn at 2.07 to 2.15 Å (P–O–Mn 116 to 141°) and 1 Sr at 2.61 to 2.69 Å", "O3": "2 P at 1.61 Å (128° apart)", "O4": "1 P at 1.51 Å and 2 Sr at 2.56 and 2.58 Å", "O5": "1 P at 1.53 Å, 1 Mn at 2.22 Å (P–O–Mn 111°) and 2 Sr at 2.56 and 2.79 Å"}, "shortest_distances_of_other_pairs_Å": {"Sr–Mn": 3.67}, "lowest_mixture_of_other_formulas": [{"formula": "SrMn3(P2O7)2", "space_group": "P2_1/c", "share_of_atoms": 0.667, "formation_energy_eV_per_atom": -2.63}, {"formula": "Sr2P2O7", "space_group": "Pnma", "share_of_atoms": 0.333, "formation_energy_eV_per_atom": -3.117, "structure_is_from": "the Materials Project"}], "energy_above_that_mixture_meV_per_atom": -7}, "structure": {"cell": {"a": 5.389, "b": 8.413, "c": 13.901, "beta": 113.06}, "sites": [["Sr", "4e", 0.0607, 0.1666, 0.2747], ["Mn", "4e", 0.4252, 0.1474, 0.6019], ["P", "4e", 0.212, 0.7065, 0.022], ["P", "4e", 0.4127, 0.5336, 0.6686], ["O", "4e", 0.0527, 0.1701, 0.4672], ["O", "4e", 0.201, 0.6963, 0.9111], ["O", "4e", 0.2881, 0.6108, 0.5537], ["O", "4e", 0.2851, 0.0592, 0.7868], ["O", "4e", 0.2792, 0.6147, 0.7346], ["O", "4e", 0.3295, 0.1395, 0.1539], ["O", "4e", 0.4442, 0.6059, 0.097]], "relaxed_in": "r²SCAN+U (U = 1.7 eV on Mn)", "before_relaxation": {"source": "a calculated one from the Materials Project", "space_group": "P2_1/c", "cell": {"a": 5.45, "b": 8.525, "c": 14.004, "beta": 112.79}, "sites": [["Sr", "4e", 0.0634, 0.1701, 0.276], ["Mn", "4e", 0.4266, 0.1457, 0.604], ["P", "4e", 0.2049, 0.7039, 0.0202], ["P", "4e", 0.4091, 0.5335, 0.6619], ["O", "4e", 0.0583, 0.1673, 0.4684], ["O", "4e", 0.1951, 0.6859, 0.9095], ["O", "4e", 0.2751, 0.6118, 0.5472], ["O", "4e", 0.2896, 0.0531, 0.7996], ["O", "4e", 0.2898, 0.618, 0.7318], ["O", "4e", 0.318, 0.1377, 0.1491], ["O", "4e", 0.4379, 0.6087, 0.0979]]}}, "notes_on_the_results": {"notes": ["DFT reaches this structure both by itself and after a learned potential has taken the relaxation's first steps. No distortion of lower symmetry was looked for, except any that an order of spins or orbitals brings, so the crystal may be unstable against one.", "Through its 8 O, Sr shares edges with 2 Sr, 2 Mn and 1 P, and corners with 2 Mn and 6 P. Through its 5 O, Mn shares edges with 2 Sr, and corners with 2 Sr and 5 P. Through its 4 O, P1 shares corners with 3 Sr, 3 Mn and 1 P (P–O–P 128°). Through its 4 O, P2 shares an edge with 1 Sr, and corners with 3 Sr, 2 Mn and 1 P (P–O–P 128°).", "Occupations of the d shells' natural orbitals, out of 1 for each spin, with U = 1.7 eV on Mn: Mn, majority 1.00 × 3, 0.99 × 2 and minority 0.09, 0.06, 0.03 × 2, 0.02."]}, "run_times": {"relaxation_and_ground_state": ["The learned potential PET-OMat, first guess at the structure, which DFT may not use (44 atoms): 10 s on 4 vCPUs (Intel Xeon).", "r²SCAN+U single point, 21 runs (spin-polarised): from 11 s (88 atoms, 15 k-points, light settings) to 93 s (44 atoms, 72 k-points) on 16 vCPUs (AMD EPYC), summing to 9.8 min.", "r²SCAN+U relaxation, 2 runs (44 atoms, spin-polarised): 24 s (12 k-points, 6 steps) and 41 s (24 k-points, 7 steps) on 16 vCPUs (AMD EPYC).", "r²SCAN+U single point with band energies, 2 runs (88 atoms, 36 k-points, spin-polarised): 2.0 min (bands at 24 k-points) and 3.4 min (bands at 57 k-points) on 16 vCPUs (AMD EPYC).", "Together these used 4.4 vCPU-hours."]}}